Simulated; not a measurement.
{"formula": "LuPdGa2", "space_group": "Cmcm", "property": "Bader charges", "method": {"name": "r²SCAN, with Bader's analysis of the density", "program": "our DFT code", "known_error": "In our tests on over 100 crystals, our DFT code's and VASP's mean charges of an element differed by 0.01 e in the median, and by about 0.3 e at most, in perchlorates, where our DFT code's match a calculation with all the electrons."}, "notes": ["A Bader charge is not an oxidation state: in a salt it's usually smaller, and in an alloy it also counts how the atoms share the space.", "Our own script averages the atoms' charges, and gives any maximum of the density on a bond between two like atoms of a non-metal or metalloid to those atoms.", "Electrons between the atoms, as in an electride, count as an atom's unless the density has a maximum there."], "structure": {"cell": {"a": 4.34, "b": 9.961, "c": 6.525}, "sites": [["Lu", "4c", 0, 0.0862, 0.25], ["Pd", "4c", 0, 0.798, 0.25], ["Ga", "8f", 0, 0.3725, 0.0529]], "relaxed_in": "r²SCAN", "starting_structure": "a calculated one from the Materials Project"}, "values": {"mean_charges_e": {"Lu": 1.64, "Pd": -1.2, "Ga": -0.22}, "mean_basin_volumes_Å3": {"Lu": 14.9, "Pd": 21.0, "Ga": 17.3}}, "ground_state": {"method": "r²SCAN", "program": "our DFT code", "energy_above_hull_meV_per_atom": 0, "magnetic_order": "none"}, "run_times": {"this_property": ["Our DFT code, r²SCAN single point with Bader charges (8 atoms, 600 k-points): 44 s on 4 vCPUs (AMD EPYC)."]}}